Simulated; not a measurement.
{"formula": "Ca4Th3PuN8", "space_group": "R-3m", "property": "effective masses", "method": {"name": "r²SCAN without spin–orbit coupling or phonons, as the bare bands' conductivity masses, averaged over each edge's carriers at 300 K", "program": "The DFT code and BoltzTraP2 26.3.1", "known_error": "We have no test on magnets or on bands as narrow as its electrons', whose masses depend strongly on the functional, and whose real carriers often hop as small polarons."}, "notes": ["A carrier's mass is the harmonic mean over directions.", "The distance to the next band is the least at one k-point, among the states within 0.1 eV of the edge.", "The masses are averaged over magnetic domains.", "A density-of-states mass is that of one band with both spins which would hold as many carriers.", "The moments are held in their order, which a real crystal may have lost at 300 K. Another order, even of nearly the same energy, can halve or double a heavy mass.", "The calculated cell is nearly 4 copies of a smaller one. That folds the bands, so the next band can be the same one, brought from another wavevector.", "In reality an actinide's 5f bands are much changed by spin–orbit coupling and by correlation, which are left out, so the figures for any edge that is made of them are only a rough guide.", "The remaining notes are on the crystal's structure and ground state.", "A partly filled 5f shell has several states in r²SCAN, and a calculation can end in one that is up to 0.1 eV per atom above the lowest, with another gap and another ranking of the magnetic orders.", "r²SCAN puts the filled 5f levels of plutonium too high and the empty ones too low, so the real gap may be much wider than r²SCAN's.", "With spin–orbit coupling a gap in r²SCAN is usually too narrow, so it needn't be nearer the real one than the gap without.", "r²SCAN can choose the wrong magnetic order, or give one to a crystal that really has none."], "caution": "Some of these results are doubtful; see the notes after them.", "structure": {"cell": {"a": 7.249, "c": 17.322}, "sites": [["Ca", "3a", 0, 0, 0], ["Ca", "9e", 0.5, 0, 0], ["Th", "9d", 0.5, 0, 0.5], ["Pu", "3b", 0, 0, 0.5], ["N", "6c", 0, 0, 0.2418], ["N", "18h", 0.1631, 0.8369, 0.5744]], "relaxed_in": "r²SCAN", "starting_structure": "a calculated one from the Alexandria database"}, "values": {"electron_mass_mₑ": 10, "electron_masses_by_direction_mₑ": {"in the ab plane": 7.6, "along c": 29}, "electron_density_of_states_mass_mₑ": 8.9, "effective_density_of_conduction_states_at_300_K_per_cm3": 6.7e+20, "distance_to_the_next_conduction_band_of_its_spin_eV": 0.08, "distance_to_the_conduction_bottom_of_the_other_spin_eV": 0.25, "hole_mass_mₑ": 0.77, "hole_masses_by_direction_mₑ": {"in the ab plane": 0.56, "along c": 2.8}, "hole_density_of_states_mass_mₑ": 0.68, "effective_density_of_valence_states_at_300_K_per_cm3": 1.4e+19, "distance_to_the_next_valence_band_of_its_spin_eV": 0.11, "distance_to_the_valence_top_of_the_other_spin_eV": 0.61}, "ground_state": {"method": "r²SCAN", "program": "dft", "energy_above_hull_meV_per_atom": 24, "magnetic_order": "ferromagnetic", "kind_of_order_is_decided_in_this_method": false}, "notes_on_the_results": {"notes": ["The gap of these bands, 0.75 eV, is well under HSE06's, 1.67, so their edges may be other states than the real ones, or have other shapes.", "The remaining notes are on the crystal's structure and ground state.", "The ground state's moments on plutonium are the spins alone, without the orbital moments that spin–orbit coupling brings. The real moments on plutonium, and their order, may be quite different, or they may vanish.", "The magnetic order is undecided, since the lowest states are too close to rank with confidence.", "The gap depends on the order: in r²SCAN and on the same k-points, another state, with opposed spins and no net moment, has a gap that is 0.19 eV wider.", "A distortion to a lower symmetry shifts atoms by up to 0.04 Å, which is averaged out in the structure that is given."]}, "run_times": {"this_property": ["r²SCAN single point with band energies, 6 runs (16 atoms, 144 k-points, spin-polarised): from 35 s (bands at 182 k-points) to 1.9 min (bands at 263 k-points) on 16 vCPUs, summing to 7.3 min.", "BoltzTraP2, band interpolation and Boltzmann transport (16 atoms, 11 bands, 752 irreducible k-points): 28 s on 4 vCPUs (AMD EPYC).", "Together these used 2.0 vCPU-hours."]}}